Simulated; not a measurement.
{"film": "TiAl", "face": "γ-TiAl(110)", "precursor": "TiCl4", "co_reactants": ["AlH3(N(CH3)3)"], "about": "A calculated cycle of thermal atomic layer deposition (ALD), in growth on one face of the film itself, so it says nothing of nucleation on another material. Its values are calculated, and use a measurement only where they say so. The precursor and the process may never have been tried, and volatility wasn't calculated. * marks an adsorbed species, (g) a gas and (s) a solid. Formulas show which atoms are joined, and no multiple bonds.", "caveat": "In rev-vdW-DF2's tests of this slab with Cl, CO and an adatom, a finer k-mesh than the energies' moved an energy of adsorption by up to 0.02 eV (1.3%), a wider cell (where the site was the same) by 0.02 eV (1.4%), and more held layers by 0.09 eV (6.0%), where the percentages are of those energies' mean size. The film is taken to be this form of the crystal, though it may grow in another, or be amorphous. The clean slab has no moment in rev-vdW-DF2, but r²SCAN+rVV10 has a magnetic state that is 5 meV an atom lower, which isn't used.", "series": ["Thermal ALD on γ-TiAl(110) with AlH3(N(CH3)3), in which the metal's precursor changes", "Thermal ALD on γ-TiAl(110) from TiCl4, in which the co-reactant changes", "Thermal ALD from TiCl4 and AlH3(N(CH3)3), in which the film or its face changes"], "conditions": "TiCl4 at 10 Pa for 2 s, then AlH3(N(CH3)3) at 100 Pa for 10 s, each followed by 5 s in vacuum.", "method": {"slab": "The slab was cut from the crystal at rev-vdW-DF2's lattice (a = 2.808, c = 4.064 Å), and is 8.4 Å thick, with its lowest 57% of atoms held and Al outermost. Its indices are those of the usual four-atom cell, whose a is √2 times that one. In rev-vdW-DF2 it had the lowest surface energy, by only 1 to 3%, of 8 endings of 5 low-index faces that aren't polar, each in its smallest cell, at chemical potentials midway between those of the film's equilibria with its two neighbouring solids.", "dft": "Plane-wave PAW DFT in our DFT code. Each adsorbed fragment and each step was calculated alone on a slab about 11 to 14 Å wide. Learned potentials proposed poses and paths, and rev-vdW-DF2 gave the structures and the adsorbates' harmonic vibrations. r²SCAN+rVV10, optB88-vdW and RPBE are single points on those. optB88-vdW is close kin to rev-vdW-DF2, so their agreement shows little. RPBE has no dispersion, and can leave a molecule unbound on those structures, which acts as a false barrier to its landing, so its kinetics means little for bulky precursors. r²SCAN+rVV10 would make this slab a magnet, so for states with a moment it ran without spin, and rev-vdW-DF2's change with spin was added. ", "network": "The steps were listed by rule: the loss of each ligand, the scissions of small fragments, chosen transfers of H and of ligands, and the ways to volatile products. A step outside that list may be faster. A metal complex or silane that any of our cycles doses is taken only in the pose in which it lands, even where a step makes it on the face. Some have a form that is lower by 0.2 to about 2 eV, so such a step can be far too slow. A larger ligand breaks down only by the one or two routes that a rough search with the learned potential PET-MAD found easiest, and takes H in one order. That choice matters: for one Ru precursor, adding other cycles' carbon fragments cut the growth 7 to 600 times, and the precursor's own deposition thousands of times. The co-reactant by itself runs on all this cycle's steps, which depend on the precursor's ligands, so its own deposit, and whether growth counts as self-limited, can differ greatly between cycles on one face.", "rates": "Harmonic transition-state theory, on the adsorbates' own modes less a saddle's lowest, with those under 50 cm⁻¹ raised to that, and ideal gases with their full entropy. There's no tunnelling, and equivalent paths count once. Diffusion and a molecule's landing in its adsorbed state are assumed to have no barrier. An atom joins or leaves a solid, with no barrier, as a bare adatom. On a flat face a lone one usually lies well above the solid, so the last ligand may leave more easily at a real step or island. A metal atom can also do so with one of the face's O, as at a kink, and in a further run with one halogen. Either can give etching, which may or may not be real. Where DFT's layers of a compound film's own elements, or of Al or Zn, gather into islands, atoms also pass straight between those and the solids, which can speed etching as well as growth, though a step's values are a lone adatom's. Other atoms first have to leave theirs.", "simulation": "Our own mean-field rate equations, with 15 sites a nm² and nothing fitted to measurements, ran from the clean face for up to 100 cycles. Residues can go on building up for thousands, so even a growth that isn't marked as still changing may later fall, or stop. By-products never return, one with a metal, Si or B but no C or H leaves no faster than its vapour pressure in that functional allows (where it isn't also a reactant, and the calculated solids and 100 Pa of O2 can make it up; RPBE's is often many powers of ten above the others', and can give false etching), and the face keeps its structure. In a cycle, residues stay on top and block the face, and a solid that their chemical potentials favour is only noted. The precursor was also run by itself, on the steps that all its cycles on this face share, and once more with its metal's carbides, nitrides, oxides and phosphides free to grow and one atomic layer of the film within reach. Any carbon of its own can also become graphite, with no barrier, in a third such run, and in no other. In those three its own O, and its N except on a nitride, are crowded as its other fragments are. No other solid has a surface of its own, so the model can miss the growth of an oxide that ends a real window. The cycles ended sooner only where they repeated exactly, or were very slow to integrate. Any others are marked as still changing if their deposit varied by over 5% plus 0.005 atoms a nm² in the last 30, unless they swing. A swing's mean can depend on the time steps. The metal and each calculated compound of the film's two elements can grow, with no barrier to nucleation or to mixing, though a bare metal atom reaches a compound only through its pure solid, and one atomic layer of the earlier film can react in each cycle, or in the whole of a reactant's run by itself. Many windows rest on that depth. Bare foreign adatoms that are under 1e-20 a site name no solid, unless the face also holds islands of them, or bare carbon chains.", "crowding": "A fragment's binding weakens as in DFT's layers of it, or of one with the same two or more atoms other than H, and steeply beyond the densest, which a small cell can make too sharp for a large ligand. Any other, and NH3, is raised by the layer's spreading pressure times its van der Waals footprint, and if it's volatile by at most its binding. Any attraction in DFT's layers is left out, unless single atoms gather into islands. A gas with a calculated vapour pressure counts as volatile above 1e-4 Pa, a sharp switch that can itself start or stop the growth. Only this cycle's own layers lend their curves, so another cycle on this face may crowd the same fragment differently. A molecule that may lie on top of the layer takes almost no room, so one that evaporates slowly can pile up past a layer. A metal complex's saddle is raised as its reactants are, and any other by the mean of its two sides. There are no hydrogen bonds between unlike species, so NH3 and H2O are hindered too much. In 5678 of our rev-vdW-DF2 calculations of a fragment or a saddle in a layer of another, made after this rule was chosen, the mean rise was 0.52 eV, and 0.80 eV by this rule, whose mean error was 0.50 eV (77% of the rises' mean size). 40% of those layers were of O, CO, Cl or F, and 75% on pure metals. A full layer can jam, since a step's products need their whole size in it, which can give a false lack of growth. Growth can be very sensitive to those sizes: making one residue 7% smaller cut one cycle's a hundredfold, and giving fragments that differ only in H their own sizes, in place of one, moved some onsets by over 200 K, in several functionals alike. The model also assumes that H crowds only H, that bare metal atoms crowd only each other, that a co-reactant's own O, N, halogen, Si, B, Al or Zn species crowd only each other (but for O beside a halide or oxide precursor), and that all the rest crowd each other. In DFT's layers those groups do crowd each other. The assumption stands in for a real layer's defects and for reactions on top of it, so the groups' amounts can add up to more than a real face holds. One further run has a single group. Where a layer was calculated in two cells, and its lone fragment binds more strongly in the wider one than in the narrower, that gain is left out, as is any smaller repulsion. Once off its Al, the alane's amine is crowded with the precursor's residues, on its own layer's curve, but is raised by at most its binding."}, "checks_against_measurements": ["This model missed our pass mark against published processes (70% of each outcome right, and temperatures within 50 K, better than guessing their median and 75% in order). So did an earlier version, whose cases guided its changes. It ran at its own doses, on flat faces, and is fitted to no case, but wasn't built blind to any. Growth counted, self-limited or not, at any temperature that the paper tried, unless one foreign solid stayed favoured. The figures are rev-vdW-DF2's. Its new cases are too few for a pass. Of 6 processes that grew the metal, it grew it in 3, but all of those are just old cases with one more dose. In 6 that grew an oxide or a nitride, it grew no metal, but nothing else either. For 7 precursors, its temperatures of decomposition were a mean 219 K from the published ones (42% of the absolute temperature; +162 K with its sign), or 120 K (23%; +40 K) if their carbon can become graphite, against 85 K for guessing their median. Many of the published ones are only upper bounds, and one is disputed. On the old cases, which are no test of the changes, it grew the metal in 19 of the 24 that did (RPBE in 4, and rev-vdW-DF2 in 2 if every adsorbate crowds every other), and wrongly in 3 of the 11 that didn't. It was off by 78 K (16%; +58 K) in 18 lowest reported temperatures of growth, against 47 K for guessing, and by 267 K (50%; +255 K) in 8 of decomposition, or 126 K (24%; +37 K) with graphite, against 86 K. Temperatures outside 50 to 650 °C count as those ends, and without graphite 9 of the 15 precursors didn't decompose below 650 °C. Most of the processes that grew the metal burn the ligands of Ru, Rh or Ir, and none confirms the model's growth from a chloride, or of a silicide or an aluminide.", "Against the tabulated enthalpies of 26 whole reactions of 12 precursors (halides, carbonyls and RuO₄), for each molecule of precursor, the mean absolute error was 1.57 eV (47% of the mean size) in rev-vdW-DF2, 1.59 (47%) in r²SCAN+rVV10, 1.94 (57%) in optB88-vdW and 1.76 (52%) in RPBE. Every one was too far uphill in every method, so the methods' spread doesn't show this error. VASP repeated three of them in all but RPBE, and was a further 0.05 to 0.36 eV uphill (2% to 13% of the error). In rev-vdW-DF2, 93 differences between them of over 0.3 eV (5.1 on average) were 15% off, and 95% had the right sign. So rev-vdW-DF2 missed our pass mark (0.5 eV and 15%). For 3 that burn two precursors' ligands, the mean absolute error was 5.53 eV (8.9% of the mean size) in rev-vdW-DF2, 4.46 (7.1%) in r²SCAN+rVV10, 5.67 (9.1%) in optB88-vdW and 4.88 (7.8%) in RPBE. So rev-vdW-DF2 missed our pass mark (the same).", "Against 15 barriers of small molecules on Ru, Rh, Ir and NiAl, derived from measurements (three are those of functionals that match molecular beams, one of them RPBE), the mean absolute error was 0.41 eV (46% of the mean size) in rev-vdW-DF2, 0.50 (55%) in r²SCAN+rVV10, 0.35 (39%) in optB88-vdW and 0.16 (18%) in RPBE. On average rev-vdW-DF2 put the 7 from the gas 0.56 eV (77%) too low, the 5 splittings on the surface 0.29 eV (31%) too low and the 3 recombinations 0.28 eV (22%) too high. In rev-vdW-DF2, 29 differences between them of over 0.2 eV (0.87 on average) were 58% off, and 86% had the right sign. So rev-vdW-DF2 missed our pass mark (0.2 eV and 25%, with differences under 50% off and 85% right in sign). RPBE met it. Trends between faces are barely tested. No measured case had a halogen, a precursor or a large ligand, or was on Mo or a silicide.", "Against 9 binding energies of H, O and small molecules on Ru, Rh and Ir, derived from measurements, the mean absolute error was 0.33 eV (29% of the mean size) in rev-vdW-DF2, 0.49 (43%) in r²SCAN+rVV10, 0.33 (29%) in optB88-vdW and 0.29 (25%) in RPBE. In rev-vdW-DF2, all of them were too strong. RPBE's error is mostly that of NH₃ and two alkanes, which it binds too weakly or not at all. In rev-vdW-DF2, 7 differences between them of over 0.2 eV (0.61 on average) were 25% off, and 100% had the right sign. So rev-vdW-DF2 missed our pass mark (0.2 eV and 25%, with differences under 50% off and 85% right in sign). Trends between faces are barely tested. No measured case had a halogen, a precursor or a large ligand, or was on Mo or a compound."], "this_network": {"fragments": 64, "steps": {"with a saddle": 101, "with no saddle on their lowest proposed path": 2, "dropped, since a fragment of theirs falls apart by itself": 1}, "layers": 16}, "how_steps_are_given": "Each functional's list is the reaction energy and the barrier (electronic, in eV), and log10 of the rate constant per second at 200, 300 and 400 °C. All are for the bare face, and count from reactants that lie apart, so crowding changes them. A rate is the constant times each reactant's coverage, and a landing's is for one site at its dose's pressure. The bonds and the prefactor are rev-vdW-DF2's, and the prefactor goes with the electronic barrier at 300 °C. The lists of fastest steps rank only scissions, chosen transfers and desorption, and not additions or most other reverse steps, which may be faster.", "cycle": {"simulation": "rev-vdW-DF2's at 150 °C", "outcome": "the cycles deposit an excess of the co-reactant's metal, off the film's composition; the co-reactant by itself, from the clean face, goes on depositing its own metal", "its last cycle's balance for each Ti atom, to two figures, without traces but with side reactions, which an endless supply of gas can make huge": "1700 AlH3(N(CH3)3)(g) + TiCl4(g) → 0.99 Al3Ti(s) + 1200 Al(s) + 0.17 AlCl3(g) + 1.5 AlHCl2(g) + 0.52 AlH2Cl(g) + 480 AlH3(g) + 1700 N(CH3)3(g) + 1800 H2(g)", "route": "One closed route along that cycle's net flows, for one unit of Al3Ti. Others run beside it, so its net reaction needn't be the balance.", "net": {"reaction": "5 AlH3(N(CH3)3)(g) + TiCl4(g) → Al3Ti(s) + 2 AlHCl2(g) + 5 N(CH3)3(g) + 13/2 H2(g)", "electronic energy, and free energy at 200, 300 and 400 °C with each gas at 1 bar, in eV": {"rev-vdW-DF2": [-0.05, -4.8, -5.71, -6.63], "r²SCAN+rVV10": [0.09, -4.66, -5.58, -6.5], "optB88-vdW": [0.76, -3.99, -4.9, -5.82], "RPBE": [-1.17, -5.92, -6.84, -7.76]}, "agreement": "The functionals agree on the sign at 300 °C, where they differ by up to 1.94 eV, or 34% of its mean size.", "by_other_methods": {"about": "Enthalpy at 298 K, partly from measurement. The gases and the solid's free atoms are in each method, in Gaussians, with rev-vdW-DF2's vibrations. The atoms condense by their elements' measured enthalpies of sublimation (CRC Handbook, 2000), and a compound forms from its elements in rev-vdW-DF2. It has no spin–orbit coupling, whose lowering of a heavy atom would put deposition further downhill. No rate or simulation uses it. Against the tabulated enthalpies of 12 reductions of gaseous halides and oxides by H₂, the mean absolute error was 0.46 eV (20% of the mean size) in ωB97M-V, 0.55 (23%) in ωB97M(2) and 0.35 (15%) in CCSD(T). So ωB97M-V missed our pass mark (0.5 eV and 15%). On the 26 reactions by which the slabs' methods were checked, the mean absolute error was 0.72 eV (21% of the mean size) in ωB97M-V, 0.85 (25%) in ωB97M(2) and 0.32 (9.4%) in CCSD(T). On the 3 that burn ligands, the mean absolute error was 1.68 eV (2.7% of the mean size) in ωB97M-V, 1.68 (2.7%) in ωB97M(2) and 0.32 (2.1%) in CCSD(T) (on the 1 that gave a value). No scored case had Rh or Ir.", "enthalpy_at_25_°C_eV": {"CCSD(T)": -0.32, "ωB97M-V": -0.68, "ωB97M(2)": -0.17}}}, "doses": [{"dose": "TiCl4", "sum": "Al(s) + TiCl4(g) + AlH* + 3 Al* + H* → Al3Ti(s) + 2 AlHCl2(g)", "steps": [{"step": "TiCl4(g) → TiCl4*", "rev-vdW-DF2": [-2.45, 0.0, 3.8, 3.7, 3.7], "r²SCAN+rVV10": [-2.63, 0.0, 3.8, 3.7, 3.7], "optB88-vdW": [-2.5, 0.0, 3.8, 3.7, 3.7], "RPBE": [-1.27, 0.0, 3.8, 3.7, 3.7]}, {"step": "Al(s) → Al*", "reaction_energy_eV": {"rev-vdW-DF2": 0.23, "r²SCAN+rVV10": 0.3, "optB88-vdW": 0.2, "RPBE": 0.3}}, {"step": "TiCl4* + Al* → TiCl3* + AlCl*", "note": "Its top is the highest of several saddles.", "rev-vdW-DF2": [-0.37, 0.17, 10.7, 11.0, 11.2], "r²SCAN+rVV10": [-0.44, 0.22, 10.1, 10.5, 10.8], "optB88-vdW": [-0.36, 0.19, 10.4, 10.8, 11.0], "RPBE": [-0.64, 0.29, 9.4, 9.9, 10.3], "bonds_at_the_saddle": "Ti–Cl 2.46 Å, Cl–Al 2.89 Å", "log10_prefactor": 12.5}, {"step": "TiCl3* → TiCl2* + Cl*", "rev-vdW-DF2": [0.34, 0.4, 8.6, 9.3, 9.8], "r²SCAN+rVV10": [0.39, 0.47, 7.8, 8.7, 9.3], "optB88-vdW": [0.33, 0.39, 8.7, 9.4, 9.9], "RPBE": [0.25, 0.34, 9.2, 9.8, 10.3], "bonds_at_the_saddle": "Ti–Cl 3.30 Å", "log10_prefactor": 12.8}, {"step": "TiCl2* → TiCl* + Cl*", "rev-vdW-DF2": [0.8, 0.88, 3.3, 4.9, 6.0], "r²SCAN+rVV10": [0.91, 1.02, 1.7, 3.6, 4.9], "optB88-vdW": [0.79, 0.87, 3.3, 4.9, 6.1], "RPBE": [0.68, 0.88, 3.2, 4.8, 6.0], "bonds_at_the_saddle": "Ti–Cl 3.34 Å", "log10_prefactor": 12.6}, {"step": "TiCl* → Ti* + Cl*", "rev-vdW-DF2": [0.88, 0.96, 2.1, 3.9, 5.1], "r²SCAN+rVV10": [1.01, 1.1, 0.6, 2.6, 4.0], "optB88-vdW": [0.9, 0.96, 2.1, 3.9, 5.1], "RPBE": [1.01, 1.03, 1.4, 3.3, 4.6], "bonds_at_the_saddle": "Ti–Cl 3.87 Å", "log10_prefactor": 12.3}, {"step": "AlH* + Cl* → AlHCl*", "rev-vdW-DF2": [-0.17, 0.07, 11.6, 11.7, 11.8], "r²SCAN+rVV10": [-0.25, 0.09, 11.4, 11.6, 11.7], "optB88-vdW": [-0.18, 0.06, 11.7, 11.9, 11.9], "RPBE": [-0.27, 0.07, 11.7, 11.8, 11.9], "bonds_at_the_saddle": "Al–Cl 3.40 Å", "log10_prefactor": 12.4}, {"step": "AlHCl* → AlCl* + H*", "note": "Its lowest proposed path had no saddle. Any further barrier is the height of a pose on that path over the lowest one.", "rev-vdW-DF2": [-0.51, 0.06, 13.0, 13.1, 13.1], "r²SCAN+rVV10": [-0.55, 0.09, 12.7, 12.9, 13.1], "optB88-vdW": [-0.47, 0.1, 12.6, 12.9, 13.0], "RPBE": [-0.42, 0.15, 12.1, 12.4, 12.6], "log10_prefactor": 13.6}, {"step": "AlCl* + Cl* → AlCl2*", "times": "2", "rev-vdW-DF2": [-0.24, 0.08, 11.5, 11.6, 11.7], "r²SCAN+rVV10": [-0.27, 0.09, 11.4, 11.5, 11.7], "optB88-vdW": [-0.24, 0.07, 11.6, 11.7, 11.8], "RPBE": [-0.21, 0.09, 11.4, 11.6, 11.7], "bonds_at_the_saddle": "Al–Cl 3.42 Å", "log10_prefactor": 12.3}, {"step": "AlCl2* + H* → AlHCl2*", "times": "2", "rev-vdW-DF2": [0.45, 0.57, 7.1, 8.1, 8.8], "r²SCAN+rVV10": [0.46, 0.62, 6.5, 7.7, 8.4], "optB88-vdW": [0.4, 0.57, 7.0, 8.1, 8.8], "RPBE": [0.38, 0.58, 6.9, 7.9, 8.7], "bonds_at_the_saddle": "Al–H 2.31 Å", "log10_prefactor": 13.1}, {"step": "AlHCl2* → AlHCl2(g)", "times": "2", "rev-vdW-DF2": [1.96, 1.96, -3.0, 0.5, 2.9], "r²SCAN+rVV10": [2.17, 2.17, -5.2, -1.4, 1.3], "optB88-vdW": [1.93, 1.93, -2.6, 0.8, 3.1], "RPBE": [1.34, 1.34, 3.6, 5.9, 7.5], "log10_prefactor": 17.7}, {"step": "Ti* → Ti(s)", "reaction_energy_eV": {"rev-vdW-DF2": -0.58, "r²SCAN+rVV10": -0.61, "optB88-vdW": -0.57, "RPBE": -0.46}}, {"step": "1/3 Ti(s) + Al* → 1/3 Al3Ti(s)", "times": "3", "reaction_energy_eV": {"rev-vdW-DF2": -0.77, "r²SCAN+rVV10": -0.89, "optB88-vdW": -0.74, "RPBE": -0.82}}]}, {"dose": "AlH3(N(CH3)3)", "sum": "5 AlH3(N(CH3)3)(g) → Al(s) + AlH* + 3 Al* + 5 N(CH3)3(g) + 13/2 H2(g) + H*", "steps": [{"step": "AlH3(N(CH3)3)(g) → AlH3(N(CH3)3)*", "times": "5", "rev-vdW-DF2": [-1.9, 0.0, 4.9, 4.9, 4.9], "r²SCAN+rVV10": [-2.16, 0.0, 4.9, 4.9, 4.9], "optB88-vdW": [-1.82, 0.0, 4.9, 4.9, 4.9], "RPBE": [-1.03, 0.0, 4.9, 4.9, 4.9]}, {"step": "AlH3(N(CH3)3)* → AlH2(N(CH3)3)* + H*", "times": "5", "rev-vdW-DF2": [-0.25, 0.22, 11.3, 11.6, 11.8], "r²SCAN+rVV10": [-0.3, 0.23, 11.2, 11.5, 11.8], "optB88-vdW": [-0.24, 0.28, 10.7, 11.1, 11.4], "RPBE": [-0.29, 0.3, 10.4, 10.9, 11.3], "bonds_at_the_saddle": "Al–H 2.28 Å", "log10_prefactor": 13.5}, {"step": "AlH2(N(CH3)3)* → AlH2* + N(CH3)3*", "times": "5", "rev-vdW-DF2": [0.06, 0.57, 7.6, 8.6, 9.4], "r²SCAN+rVV10": [0.14, 0.71, 6.1, 7.4, 8.3], "optB88-vdW": [0.05, 0.54, 7.9, 8.9, 9.6], "RPBE": [0.09, 0.47, 8.6, 9.5, 10.1], "bonds_at_the_saddle": "Al–N 3.04 Å", "log10_prefactor": 13.6}, {"step": "N(CH3)3* → N(CH3)3(g)", "times": "5", "rev-vdW-DF2": [1.06, 1.06, 6.4, 8.1, 9.3], "r²SCAN+rVV10": [1.15, 1.15, 5.4, 7.3, 8.6], "optB88-vdW": [1.12, 1.12, 5.8, 7.6, 8.9], "RPBE": [0.32, 0.32, 13.0, 13.1, 13.1], "log10_prefactor": 17.4}, {"step": "AlH2* → AlH* + H*", "times": "5", "note": "Its lowest proposed path had no saddle. Any further barrier is the height of a pose on that path over the lowest one.", "rev-vdW-DF2": [-0.57, 0.02, 13.0, 13.1, 13.1], "r²SCAN+rVV10": [-0.61, 0.05, 13.0, 13.1, 13.1], "optB88-vdW": [-0.52, 0.06, 13.0, 13.1, 13.1], "RPBE": [-0.46, 0.12, 12.3, 12.6, 12.8], "log10_prefactor": 13.2}, {"step": "AlH* → Al* + H*", "times": "4", "rev-vdW-DF2": [0.15, 0.98, 2.7, 4.5, 5.7], "r²SCAN+rVV10": [0.21, 1.08, 1.7, 3.6, 5.0], "optB88-vdW": [0.19, 1.01, 2.4, 4.2, 5.5], "RPBE": [0.26, 1.05, 2.0, 3.9, 5.2], "bonds_at_the_saddle": "Al–H 1.88 Å", "log10_prefactor": 13.1}, {"step": "2 H* → H2*", "times": "13/2", "rev-vdW-DF2": [1.09, 1.64, -3.6, -0.4, 1.8], "r²SCAN+rVV10": [1.23, 1.78, -5.1, -1.7, 0.7], "optB88-vdW": [1.04, 1.61, -3.3, -0.1, 2.0], "RPBE": [0.81, 1.47, -1.8, 1.0, 3.1], "bonds_at_the_saddle": "H–H 0.78 Å", "log10_prefactor": 14.0}, {"step": "H2* → H2(g)", "times": "13/2", "rev-vdW-DF2": [0.05, 0.05, 11.7, 11.6, 11.5], "r²SCAN+rVV10": [0.04, 0.04, 11.8, 11.7, 11.6], "optB88-vdW": [0.06, 0.06, 11.6, 11.5, 11.5], "RPBE": [0.0, 0.0, 12.2, 12.0, 11.9], "log10_prefactor": 12.0}, {"step": "Al* → Al(s)", "reaction_energy_eV": {"rev-vdW-DF2": -0.23, "r²SCAN+rVV10": -0.3, "optB88-vdW": -0.2, "RPBE": -0.3}}]}]}, "competing_reactions": {"fastest_steps_of_each_reactant_and_ligand": {"TiCl4*": [{"step": "TiCl4* + Al* → TiCl3* + AlCl*", "values": "as above"}, {"step": "TiCl4* + AlH2* → TiCl3* + AlH2Cl*", "rev-vdW-DF2": [0.0, 0.39, 8.7, 9.5, 10.0], "r²SCAN+rVV10": [0.02, 0.4, 8.6, 9.4, 9.9], "optB88-vdW": [0.03, 0.4, 8.7, 9.4, 9.9], "RPBE": [-0.13, 0.39, 8.8, 9.5, 10.0], "bonds_at_the_saddle": "Ti–Cl 3.50 Å, Cl–Al 2.30 Å", "log10_prefactor": 12.9}, {"step": "TiCl4* + AlH3* → AlH3Cl* + TiCl3*", "rev-vdW-DF2": [-0.12, 0.42, 7.8, 8.6, 9.2], "r²SCAN+rVV10": [-0.13, 0.42, 7.8, 8.7, 9.2], "optB88-vdW": [-0.14, 0.39, 8.2, 8.9, 9.5], "RPBE": [-0.34, 0.5, 7.0, 7.9, 8.6], "bonds_at_the_saddle": "Ti–Cl 3.15 Å, Cl–Al 2.42 Å", "log10_prefactor": 12.3}, {"step": "TiCl4* → TiCl4(g)", "rev-vdW-DF2": [2.45, 2.45, -7.9, -3.6, -0.5], "r²SCAN+rVV10": [2.63, 2.63, -9.9, -5.2, -1.9], "optB88-vdW": [2.5, 2.5, -8.4, -4.0, -0.9], "RPBE": [1.27, 1.27, 4.6, 6.8, 8.3], "log10_prefactor": 17.9}], "AlH3(N(CH3)3)*": [{"step": "AlH3(N(CH3)3)* → AlH2(N(CH3)3)* + H*", "values": "as above"}, {"step": "AlH3(N(CH3)3)* → AlH3* + N(CH3)3*", "rev-vdW-DF2": [0.22, 1.01, 2.7, 4.5, 5.8], "r²SCAN+rVV10": [0.3, 1.14, 1.4, 3.4, 4.8], "optB88-vdW": [0.22, 0.97, 3.2, 4.9, 6.1], "RPBE": [0.23, 0.82, 4.8, 6.3, 7.2], "bonds_at_the_saddle": "Al–N 3.24 Å", "log10_prefactor": 13.4}, {"step": "AlH3(N(CH3)3)* → AlH3(N(CH3)3)(g)", "rev-vdW-DF2": [1.9, 1.9, -1.9, 1.5, 3.9], "r²SCAN+rVV10": [2.16, 2.16, -4.6, -0.8, 1.9], "optB88-vdW": [1.82, 1.82, -1.0, 2.2, 4.5], "RPBE": [1.03, 1.03, 7.4, 9.2, 10.4], "log10_prefactor": 18.2}], "N(CH3)3*": [{"step": "N(CH3)3* → N(CH3)3(g)", "values": "as above"}, {"step": "N(CH3)3* → CH3N(CH2)CH3* + H*", "rev-vdW-DF2": [0.03, 1.58, -2.2, 0.4, 2.3], "r²SCAN+rVV10": [0.04, 1.67, -3.2, -0.5, 1.5], "optB88-vdW": [0.02, 1.64, -2.9, -0.2, 1.7], "RPBE": [0.24, 1.82, -4.8, -1.7, 0.4], "bonds_at_the_saddle": "C–H 1.55 Å", "log10_prefactor": 14.2}]}, "the_precursor_alone": {"about": "One dose and purge of the precursor on the clean face at 400 °C, in rev-vdW-DF2's simulation.", "gases_given_off_less_taken_up_per_nm2": {"TiCl3(g)": 59, "TiCl4(g)": -51, "AlCl3(g)": 7.4, "AlCl(g)": 0.06}, "left_on_each_nm2": {"Cl*": 6.5}, "one_of_its_routes": "1/6 TiAl(s) + TiCl4(g) → 1/6 AlCl3(g) + 7/6 TiCl3(g)", "steps": [{"step": "TiCl4(g) → TiCl4*", "values": "as above"}, {"step": "TiCl4* → TiCl3* + Cl*", "times": "5/6", "rev-vdW-DF2": [0.47, 0.58, 7.4, 8.4, 9.2], "r²SCAN+rVV10": [0.56, 0.66, 6.5, 7.7, 8.5], "optB88-vdW": [0.48, 0.57, 7.4, 8.5, 9.2], "RPBE": [0.31, 0.47, 8.5, 9.4, 10.0], "bonds_at_the_saddle": "Ti–Cl 4.13 Å", "log10_prefactor": 13.5}, {"step": "TiCl3* → TiCl3(g)", "times": "7/6", "rev-vdW-DF2": [2.77, 2.77, -11.0, -6.0, -2.6], "r²SCAN+rVV10": [2.72, 2.72, -10.5, -5.6, -2.3], "optB88-vdW": [2.75, 2.75, -10.9, -5.9, -2.5], "RPBE": [1.76, 1.76, -0.3, 2.8, 5.0], "log10_prefactor": 18.3}, {"step": "TiAl(s) → Ti(s) + Al*", "times": "1/6", "reaction_energy_eV": {"rev-vdW-DF2": 1.06, "r²SCAN+rVV10": 1.22, "optB88-vdW": 1.03, "RPBE": 1.1}}, {"step": "TiCl4* + Al* → TiCl3* + AlCl*", "times": "1/6", "values": "as above"}, {"step": "AlCl* + Cl* → AlCl2*", "times": "1/6", "values": "as above"}, {"step": "AlCl2* + Cl* → AlCl3*", "times": "1/6", "rev-vdW-DF2": [-0.16, 0.06, 11.6, 11.7, 11.8], "r²SCAN+rVV10": [-0.22, 0.06, 11.6, 11.7, 11.8], "optB88-vdW": [-0.18, 0.05, 11.6, 11.7, 11.8], "RPBE": [-0.14, 0.11, 11.0, 11.2, 11.4], "bonds_at_the_saddle": "Al–Cl 3.12 Å", "log10_prefactor": 12.2}, {"step": "AlCl3* → AlCl3(g)", "times": "1/6", "rev-vdW-DF2": [2.0, 2.0, -4.1, -0.6, 1.9], "r²SCAN+rVV10": [2.12, 2.12, -5.4, -1.6, 1.0], "optB88-vdW": [2.0, 2.0, -4.1, -0.5, 1.9], "RPBE": [1.22, 1.22, 4.2, 6.3, 7.7], "log10_prefactor": 17.0}, {"step": "Ti(s) → Ti*", "times": "1/6", "reaction_energy_eV": {"rev-vdW-DF2": 0.58, "r²SCAN+rVV10": 0.61, "optB88-vdW": 0.57, "RPBE": 0.46}}, {"step": "Ti* + Cl* → TiCl*", "times": "1/6", "rev-vdW-DF2": [-0.88, 0.07, 11.8, 11.9, 12.1], "r²SCAN+rVV10": [-1.01, 0.09, 11.7, 11.8, 11.9], "optB88-vdW": [-0.9, 0.06, 12.0, 12.1, 12.2], "RPBE": [-1.01, 0.02, 12.4, 12.4, 12.5], "bonds_at_the_saddle": "Ti–Cl 3.87 Å", "log10_prefactor": 12.6}, {"step": "TiCl* + Cl* → TiCl2*", "times": "1/6", "rev-vdW-DF2": [-0.8, 0.08, 11.2, 11.4, 11.5], "r²SCAN+rVV10": [-0.91, 0.12, 10.8, 11.1, 11.2], "optB88-vdW": [-0.79, 0.08, 11.2, 11.3, 11.4], "RPBE": [-0.68, 0.2, 9.9, 10.3, 10.6], "bonds_at_the_saddle": "Ti–Cl 3.34 Å", "log10_prefactor": 12.1}, {"step": "TiCl2* + Cl* → TiCl3*", "times": "1/6", "rev-vdW-DF2": [-0.34, 0.07, 11.7, 11.8, 11.9], "r²SCAN+rVV10": [-0.39, 0.08, 11.5, 11.7, 11.8], "optB88-vdW": [-0.33, 0.06, 11.8, 11.9, 12.0], "RPBE": [-0.25, 0.09, 11.4, 11.5, 11.7], "bonds_at_the_saddle": "Ti–Cl 3.30 Å", "log10_prefactor": 12.4}]}, "by_thermodynamics": {"about": "Each reactant's most favourable overall reaction by itself or with the film, whatever its rate, among the calculated solids and this network's gases, by rev-vdW-DF2's free energy at 300 °C.", "TiCl4": {"reaction": "2 TiAl(s) + TiCl4(g) → TiAl2(s) + 2 TiCl2(s)", "electronic energy, and free energy at 200, 300 and 400 °C with each gas at 1 bar, in eV": {"rev-vdW-DF2": [-1.79, -0.57, -0.33, -0.1], "r²SCAN+rVV10": [-1.97, -0.75, -0.51, -0.28], "optB88-vdW": [-1.98, -0.76, -0.52, -0.29], "RPBE": [0.27, 1.49, 1.73, 1.96]}, "agreement": "The functionals disagree on the sign at 300 °C, where they differ by up to 2.25 eV, or 291% of its mean size."}, "AlH3(N(CH3)3)": {"reaction": "23 TiAl(s) + AlH3(N(CH3)3)(g) → 12 TiAl2(s) + Ti2N(s) + 6 TiH2(s) + 3 TiC(s)", "electronic energy, and free energy at 200, 300 and 400 °C with each gas at 1 bar, in eV": {"rev-vdW-DF2": [-14.9, -13.68, -13.28, -12.91], "r²SCAN+rVV10": [-15.83, -14.61, -14.22, -13.84], "optB88-vdW": [-14.8, -13.59, -13.19, -12.82], "RPBE": [-11.06, -9.85, -9.45, -9.08]}, "agreement": "The functionals agree on the sign at 300 °C, where they differ by up to 4.77 eV, or 38% of its mean size."}}, "decomposition_in_the_gas": {"method": "Single points in Gaussian bases in our DFT code, on PBE0-D3(BJ) structures, for the single steps that a search with the learned potential OrbMol-v2 found likeliest. Saddles have transition-state theory's rates, and bonds that break without one a ceiling, from rejoining at every collision. The rates are for 10 Pa of the vapour in 100 Pa of N2, and are forward ones alone, so less is lost where the products rejoin. Surfaces, chains and routes of several steps aren't counted, and can be far faster. Against 5 measured rates of silanes' and aluminium alkyls' eliminations at high pressure, the rates were off by a mean factor of 18.1 in ωB97M-V, 19.8 in PBE0-D3(BJ) and 86.0 in r²SCAN-D4. As free-energy barriers, in ωB97M-V, 8 differences between them of over 0.2 eV (0.68 on average) were 29% off, and 100% had the right sign. So ωB97M-V missed our pass mark (tenfold, with differences under 50% off and 85% right in sign). No transition metal's rate was checked, nor the slowing at low pressure. These rates aren't in the simulation.", "TiCl4": {"fastest_at_400_°C": "TiCl4 → TiCl3 + Cl", "log10 of a ceiling on the calculated channels' forward rate per second at 200, 300 and 400 °C": {"ωB97M-V": [-22.1, -15.8, -11.4], "PBE0-D3(BJ)": [-23.9, -17.2, -12.6], "r²SCAN-D4": [-27.6, -20.2, -15.1], "ωB97M(2)": [-24.8, -17.9, -13.2], "CCSD(T)": [-24.4, -17.6, -13.0]}}, "AlH3(N(CH3)3)": {"fastest_at_400_°C": "AlH3(N(CH3)3) → AlH3 + N(CH3)3", "log10 of a ceiling on the calculated channels' forward rate per second at 200, 300 and 400 °C": {"ωB97M-V": [2.3, 4.2, 5.3], "PBE0-D3(BJ)": [2.3, 4.2, 5.3], "r²SCAN-D4": [2.0, 4.1, 5.2], "ωB97M(2)": [2.2, 4.2, 5.3], "CCSD(T)": [2.1, 4.1, 5.3]}}}}, "simulated_growth": {"about": "Simulated every 25 °C. Growth is the metal's atoms a nm² in the last cycle, and counts from 0.15. It's unlimited, as in chemical vapour deposition, if it's over 30 or if a dose of the precursor by itself still deposits over a quarter as much after 200 to 1,900 s of it, on the shared steps, which lack any traps or routes that this cycle's add. That deposit may then still be changing, by tenfold or more. What one reactant deposits otherwise is named at about that share, and etching is a net loss of the metal. Such rates assume an endless supply of gas. Self-limited growth needn't be saturated, since the cycle may clear the residues that stop a reactant by itself. A window is where growth is self-limited, the metal's share of the deposit is within 9 at.% of the film's, the precursor doesn't go on depositing with its residues, and no foreign solid is named. One is named only if it's favoured at the end of every dose (in unlimited growth, of the precursor's), among the elements and the incomplete set of compounds, nearly all binary, that were calculated. The face also has to hold over one atom a nm² of each of its foreign elements, even if only in whole ligands, so a solid may be favoured within a window too. Of several, the one that gains most for each of its atoms is named, though another may be more stable. All four functionals put every checked deposition from a halide, a carbonyl or RuO4 too far uphill, by about half of its enthalpy's mean size, so a lack of growth, or etching, may be false even where they agree.", "doubt": "No calculated solid limits how fast AlH3, AlHCl2 and AlH2Cl can leave, so that volatility is assumed. TiCl3 leaves as fast as its vapour pressure in the model allows at 175 to 225 °C in rev-vdW-DF2; 200 to 300 °C in r²SCAN+rVV10; 225 to 300 °C in optB88-vdW. That rate is an upper bound, and the pressure can be several powers of ten off, so any etching, onset or end of growth there is unsure. In rev-vdW-DF2 at 225 to 400 °C a dose converts or removes nearly all of the main solid in the one layer within reach, so with a deeper reach it might go on. Near or below the simulated amounts of Cl*, DFT's layers rebuild the face or react, so their saturation is unsure, and a real face may go on reacting.", "rev-vdW-DF2": {"outcomes": {"50 °C": "no growth of TiAl, with solid TiH2 favoured", "75 °C": "no growth of TiAl; the co-reactant by itself, from the clean face, goes on depositing its own metal", "100 to 125 °C": "the cycles deposit an excess of the co-reactant's metal; the co-reactant by itself, from the clean face, goes on depositing its own metal", "150 to 200 °C": "the cycles deposit an excess of the co-reactant's metal, off the film's composition; the co-reactant by itself, from the clean face, goes on depositing its own metal", "225 to 375 °C": "the cycles deposit an excess of the co-reactant's metal, off the film's composition; a dose converts or removes nearly all of the main solid within reach, so the amounts may depend on that assumed depth; the co-reactant by itself, from the clean face, goes on depositing its own metal", "400 to 650 °C": "the cycles deposit an excess of the co-reactant's metal; a dose converts or removes nearly all of the main solid within reach, so the amounts may depend on that assumed depth; the co-reactant by itself, from the clean face, goes on depositing its own metal"}, "°C": [100, 150, 200, 250, 300, 350, 400], "Ti in a cycle": [0.012, 0.15, 3.8, 11, 13, 6.7, 0], "Al in a cycle": [3.0, 190, 2300, 21000, 130000, 550000, 1800000], "Ti from the precursor alone": [0, -0.05, -0.081, "etches all within reach", "etches all within reach", "etches all within reach", "etches all within reach"], "atoms from AlH3(N(CH3)3) alone, in one dose after a long exposure of the clean face": [7.8, 200, 2400, 21000, 130000, 550000, 1800000], "still_changing_in_the_last_cycle": "50 °C", "at_75_°C_where_the_cycles_give_no_growth": {"left_on_each_nm2": {"Al*": 18, "H*": 12, "AlH3Cl*": 8.2, "TiHCl3*": 2.8}, "most_limiting_step": "AlH2Cl* → AlH2Cl(g), in the dose and purge of AlH3(N(CH3)3). Its barrier on the bare face is 2.11 eV. Made ten times faster both ways, it raises the growth a few cycles later from 0.0013 to 0.0056, the most of 15 tried that pile up no residue. Over the last 20 of 200 more cycles the mean growth is 0.0083 with that haste, and 0.0013 without."}}, "r²SCAN+rVV10": {"°C": [100, 150, 200, 250, 300, 350, 400], "Ti in a cycle": [0, 0, 1.6, 0], "Al in a cycle": [520, 4300, 31000, 150000, 570000], "Ti from the precursor alone": [0, 0, -0.04, "etches all within reach", "etches all within reach", "etches all within reach", "etches all within reach"], "atoms from AlH3(N(CH3)3) alone, in one dose after a long exposure of the clean face": [0.56, 32, 550, 4500, 31000, 150000, 570000], "still_changing_in_the_last_cycle": "75 to 100 °C", "at_100_°C_where_the_cycles_give_no_growth": {"left_on_each_nm2": {"Al*": 18, "H*": 14, "AlH3Cl*": 7.9, "TiHCl3*": 2.7}, "most_limiting_step": "The face is still slowly filling with Cl, of which the doses remove less than they bring."}}, "optB88-vdW": {"outcomes": {"50 °C": "no growth of TiAl, with solid TiH2 favoured", "75 °C": "no growth of TiAl; the co-reactant by itself, from the clean face, goes on depositing its own metal", "100 to 125 °C": "the cycles deposit an excess of the co-reactant's metal; the co-reactant by itself, from the clean face, goes on depositing its own metal", "150 to 175 °C": "the cycles deposit an excess of the co-reactant's metal, off the film's composition; the co-reactant by itself, from the clean face, goes on depositing its own metal", "200 to 350 °C": "the cycles deposit an excess of the co-reactant's metal, off the film's composition; a dose converts or removes nearly all of the main solid within reach, so the amounts may depend on that assumed depth; the co-reactant by itself, from the clean face, goes on depositing its own metal", "375 to 650 °C": "the cycles deposit an excess of the co-reactant's metal; a dose converts or removes nearly all of the main solid within reach, so the amounts may depend on that assumed depth; the co-reactant by itself, from the clean face, goes on depositing its own metal"}, "°C": [100, 150, 200, 250, 300, 350, 400], "Ti in a cycle": [0.062, 0.62, 7.5, 13, 12, 0.69, 0], "Al in a cycle": [1.5, 61, 910, 9000, 60000, 290000, 960000], "Ti from the precursor alone": [0, -0.075, 0, "etches all within reach", "etches all within reach", "etches all within reach", "etches all within reach"], "atoms from AlH3(N(CH3)3) alone, in one dose after a long exposure of the clean face": [2.6, 62, 920, 9000, 60000, 290000, 960000], "still_changing_in_the_last_cycle": "50 to 75 °C", "at_75_°C_where_the_cycles_give_no_growth": {"left_on_each_nm2": {"Al*": 18, "H*": 14, "AlH3Cl*": 8.4, "TiHCl3*": 2.7}, "most_limiting_step": "AlH2Cl* → AlH2Cl(g), in the dose and purge of AlH3(N(CH3)3). Its barrier on the bare face is 2.04 eV. Made ten times faster both ways, it raises the growth a few cycles later from 0.0076 to 0.042, the most of 18 tried that pile up no residue. Over the last 20 of 200 more cycles the mean growth is 0.037 with that haste, and 0.011 without."}}, "RPBE": {"outcomes": {"50 °C": "no growth of TiAl, with solid TiH2 favoured", "75 °C": "no growth of TiAl", "100 °C": "no growth of TiAl; the co-reactant by itself, from the clean face, goes on depositing its own metal", "125 °C": "growth, off the film's composition; the co-reactant by itself, from the clean face, goes on depositing its own metal", "150 °C": "growth, off the film's composition; a dose converts or removes nearly all of the main solid within reach, so the amounts may depend on that assumed depth; the co-reactant by itself, from the clean face, goes on depositing its own metal", "175 to 200 °C": "the cycles deposit an excess of the co-reactant's metal, off the film's composition; a dose converts or removes nearly all of the main solid within reach, so the amounts may depend on that assumed depth; the co-reactant by itself, from the clean face, goes on depositing its own metal", "225 °C": "the cycles deposit an excess of the co-reactant's metal; a dose converts or removes nearly all of the main solid within reach, so the amounts may depend on that assumed depth; the co-reactant by itself, from the clean face, goes on depositing its own metal", "250 °C": "the cycles deposit an excess of the co-reactant's metal; the co-reactant by itself, from the clean face, goes on depositing its own metal", "275 to 650 °C": "the cycles deposit an excess of the co-reactant's metal; a dose converts or removes nearly all of the main solid within reach, so the amounts may depend on that assumed depth; the co-reactant by itself, from the clean face, goes on depositing its own metal"}, "°C": [100, 150, 200, 250, 300, 350, 400], "Ti in a cycle": [0.091, 2.5, 2.5, 0, 0, 0, 0], "Al in a cycle": [0.28, 400, 3100, 15000, 52000, 140000], "Ti from the precursor alone": [-0.019, "etches all within reach", "etches all within reach", "etches all within reach", "etches all within reach", "etches all within reach", "etches all within reach"], "atoms from AlH3(N(CH3)3) alone, in one dose after a long exposure of the clean face": [1.1, 37, 410, 3100, 15000, 52000, 140000], "still_changing_in_the_last_cycle": "50 °C", "at_100_°C_where_the_cycles_give_no_growth": {"left_on_each_nm2": {"Al*": 18, "H*": 10, "AlH*": 6.3, "TiCl2*": 3.0}, "most_limiting_step": "TiCl* → Ti* + Cl*, in the dose and purge of AlH3(N(CH3)3). Its barrier on the bare face is 1.03 eV. Made ten times faster both ways, it raises the growth a few cycles later from 0.091 to 0.57, the most of 18 tried that pile up no residue. Over the last 20 of 200 more cycles the mean growth is 0.56 with that haste, and 0.091 without. It makes a bare adatom, which real growth may not need."}}, "rev-vdW-DF2, if every adsorbate crowds every other": {"50 °C": "no growth of TiAl, with solid TiH2 favoured", "75 °C": "no growth of TiAl, with solid TiH2 favoured; the co-reactant by itself, from the clean face, goes on depositing its own metal", "100 °C": "no growth of TiAl; the co-reactant by itself, from the clean face, goes on depositing its own metal", "125 °C": "growth, off the film's composition; the co-reactant by itself, from the clean face, goes on depositing its own metal", "150 to 200 °C": "the cycles deposit an excess of the co-reactant's metal, off the film's composition; the co-reactant by itself, from the clean face, goes on depositing its own metal", "225 to 350 °C": "the cycles deposit an excess of the co-reactant's metal, off the film's composition; a dose converts or removes nearly all of the main solid within reach, so the amounts may depend on that assumed depth; the co-reactant by itself, from the clean face, goes on depositing its own metal", "375 to 650 °C": "the cycles deposit an excess of the co-reactant's metal; a dose converts or removes nearly all of the main solid within reach, so the amounts may depend on that assumed depth; the co-reactant by itself, from the clean face, goes on depositing its own metal"}, "rev-vdW-DF2, if a metal atom can join or leave the film with one halogen, as at a kink": {"50 °C": "no growth of TiAl, with solid TiH2 favoured", "75 °C": "no growth of TiAl; the co-reactant by itself, from the clean face, goes on depositing its own metal", "100 °C": "growth, off the film's composition; the co-reactant by itself, from the clean face, goes on depositing its own metal", "125 °C": "growth, off the film's composition; a dose converts or removes nearly all of the main solid within reach, so the amounts may depend on that assumed depth; the co-reactant by itself, from the clean face, goes on depositing its own metal", "150 to 375 °C": "the cycles deposit an excess of the co-reactant's metal, off the film's composition; a dose converts or removes nearly all of the main solid within reach, so the amounts may depend on that assumed depth; the co-reactant by itself, from the clean face, goes on depositing its own metal", "400 to 650 °C": "the cycles deposit an excess of the co-reactant's metal; a dose converts or removes nearly all of the main solid within reach, so the amounts may depend on that assumed depth; the co-reactant by itself, from the clean face, goes on depositing its own metal"}}, "one_simulated_cycle": {"about": "Cycle 8 of rev-vdW-DF2's simulation at 150 °C, on each nm². Only the largest amounts are given.", "doses": [{"dose": "TiCl4", "gases_given_off_less_taken_up": {"H2(g)": 0.72, "AlHCl2(g)": 0.19, "TiCl4(g)": -0.16, "AlCl3(g)": 0.026, "AlH2Cl(g)": 0.0084}, "left_after_its_purge": {"Al*": 18, "H*": 7.8, "AlH*": 5.7, "TiHCl3*": 2.6, "AlCl*": 0.5, "TiCl2*": 0.14}, "change_in_solids": {"Al(s)": -0.46, "Al3Ti(s)": 0.093}}, {"dose": "AlH3(N(CH3)3)", "gases_given_off_less_taken_up": {"H2(g)": 280, "AlH3(N(CH3)3)(g)": -260, "N(CH3)3(g)": 260, "AlH3(g)": 74, "AlH2Cl(g)": 0.072, "AlHCl2(g)": 0.041}, "left_after_its_purge": {"Al*": 18, "H*": 8.9, "AlH*": 5.9, "TiHCl3*": 2.7, "AlCl*": 0.27, "AlH3Cl*": 0.077}, "change_in_solids": {"Al(s)": 190, "Al3Ti(s)": 0.06}}]}, "simulated_window_up_to_400_°C": {"rev-vdW-DF2": "none", "r²SCAN+rVV10": "none", "optB88-vdW": "none", "RPBE": "none", "agreement": "No functional has one.", "rev-vdW-DF2, if every adsorbate crowds every other": "none", "rev-vdW-DF2, if a metal atom can join or leave the film with one halogen, as at a kink": "none"}}